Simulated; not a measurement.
{"formula": "Sr5As3", "space_group": "P6_3/mcm", "property": "orbital make-up of the electronic states", "method": {"name": "r²SCAN+rVV10, with Löwdin's projections of the states", "program": "our DFT code", "known_error": "In our tests on 61 crystals, our DFT code and VASP agreed within 0.05 eV on a centre and 1 point on a share nine times in ten, but another choice of orbitals often changes a share by 10 to 60% of itself, and typically moves a centre by 0.1 eV, or by 0.3 for an early metal's d and 0.7 for a metal's p."}, "notes": ["Our DFT code projects the states on free atoms' orbitals, made orthogonal by Löwdin's method, and our own script averages over energy, so counts and shares are approximate.", "A shell's centre is the mean energy of the middle 80% of its filled states, over all its element's atoms, and its marks are the means around their 10% and 90% points. Its count includes its share of the bonds, so a formally empty shell has one too.", "Energies are from the valence-band top, and states are counted down to −17 eV. A shell may have gaps between its marks, so its centre is a mean and needn't be a level. Weight in a distant band can pull a mark far out, and the centre too.", "The shares of the highest filled and the lowest empty state are means over any states that are degenerate with them. Those within 0.3 eV can differ, since a flatter band nearby can outweigh that state.", "The rest of the states lies in shells that aren't named, such as most elements' outer s, or in no orbital, as between the atoms. Most metals' empty p shells aren't projected on, so their neighbours' counts and shares take in part of that weight.", "The empty d shell of Sr is projected on for the shares, and not for the counts.", "The d shell of Sr is wide enough to take in part of the neighbours' states, so its weight in the filled states can be too high.", "The remaining notes are on the crystal's structure and ground state.", "r²SCAN+rVV10 can choose the wrong magnetic order, or give one to a crystal that really has none."], "structure": {"cell": {"a": 8.974, "c": 7.185}, "sites": [["Sr", "4d", "1/3", "2/3", 0], ["Sr", "6g", 0.2552, 0, 0.25], ["As", "6g", 0.6092, 0, 0.25]], "relaxed_in": "r²SCAN+rVV10", "starting_structure": "a calculated one from the Materials Project"}, "values": {"filled_shells": {"As 4s": {"electrons_per_atom": 1.8, "centre_eV": -10.04, "lower_mark_eV": -10.3, "upper_mark_eV": -9.6}, "As 4p": {"electrons_per_atom": 4.9, "centre_eV": -2.0, "lower_mark_eV": -3.0, "upper_mark_eV": -1.2}}, "shares_within_0.3_eV_of_the_valence_band_top_percent": {"Sr 4d": 67, "As 4p": 17, "the rest": 16}, "shares_within_0.3_eV_of_the_conduction_band_bottom_percent": {"Sr 4d": 61, "As 4p": 9, "As 4s": 1, "the rest": 29}, "shares_of_the_highest_filled_state_percent": {"Sr 4d": 67, "As 4p": 17, "the rest": 16}, "shares_of_the_lowest_empty_state_percent": {"Sr 4d": 64, "As 4p": 5, "As 4s": 2, "the rest": 29}}, "ground_state": {"method": "r²SCAN+rVV10", "program": "our DFT code", "energy_above_hull_meV_per_atom": 0, "magnetic_order": "antiferromagnetic", "kind_of_order_is_decided_in_this_method": false}, "notes_on_the_results": {"notes": ["The remaining notes are on the crystal's structure and ground state.", "An estimate puts this formula's other structure higher. It rests on a stored DFT result in ABINIT's r²SCAN, shifted by a fit to the scale of our DFT code's r²SCAN+rVV10. Only the shift depends on a structure that a learned potential relaxed.", "Each spin is spread over several atoms or lies between them. The spin density's absolute value adds up to 0.87 μB per formula unit, and the moments within atomic spheres, without their signs, to 0.10. The state that counts as parallel spins has a net moment of 0.98 μB per formula unit.", "In a separate calculation, with parallel spins, its atoms moved to a distorted structure that may lie as low as this state or lower, so the crystal may distort."]}, "run_times": {"this_property": ["Our DFT code, r²SCAN+rVV10 single point with density of states, 2 runs (32 atoms, 4×4×4 k-mesh, 8×8×8 k-mesh for the density of states, spin-polarised): 23 to 34 min each on 16 vCPUs (Intel Xeon).", "Of these, the runs added for the analysis of the shells (methods run: r²SCAN+rVV10) used 9.1 vCPU-hours.", "A calculation may also rest on runs that weren't added for it."]}}